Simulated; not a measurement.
{"formula": "CaMgSi2O6", "space_group": "C2/c", "property": "relaxed structure and ground state", "method": {"name": "LAK", "program": "VASP 6.6.1", "in_general": "The crystal is relaxed with density functional theory in VASP, a plane-wave PAW code, using LAK, a meta-GGA functional, with spin. DFT starts from a learned potential's guess (PET-MAD or PET-OMat) where that lies near the starting structure, and from the starting structure too where the guess goes far. A few collinear magnetic orders are tried wherever a moment survives, and the relaxation keeps the starting symmetry unless such an order lowers it. All this is at 0 K, for perfectly ordered crystals, without zero-point energy, spin–orbit coupling, a Hubbard U or long-range dispersion forces. VASP gives the energies, forces and stresses, and our own optimiser moves the atoms and the cell, with the stress corrected for the finite cutoff."}, "structure": {"cell": {"a": 9.77, "b": 8.917, "c": 5.263, "beta": 105.84}, "sites": [["Ca", "4e", 0, 0.1985, 0.25], ["Mg", "4e", 0, 0.5917, 0.25], ["Si", "8f", 0.2139, 0.0933, 0.7705], ["O", "8f", 0.1159, 0.4127, 0.1418], ["O", "8f", 0.138, 0.2495, 0.6805], ["O", "8f", 0.1498, 0.0182, 0.0054]], "relaxed_in": "LAK", "starting_structure": "a measured one from the Crystallography Open Database", "before_relaxation": {"space_group": "C2/c", "cell": {"a": 9.74, "b": 8.917, "c": 5.25, "beta": 105.87}, "sites": [["Ca", "4e", 0, 0.1985, 0.25], ["Mg", "4e", 0, 0.5919, 0.25], ["Si", "8f", 0.2138, 0.0932, 0.7706], ["O", "8f", 0.1155, 0.4131, 0.1419], ["O", "8f", 0.1391, 0.2502, 0.6822], ["O", "8f", 0.1493, 0.0174, 0.0046]]}}, "values": {"volume_Å3_per_atom": 11.03, "density_g_per_cm3": 3.26, "formation_energy_eV_per_atom": -3.192, "band_gap_eV": 6.11, "least_direct_gap_eV": 6.11, "magnetic_order": "none"}, "measured": ["Measured at an unlisted temperature: a = 9.740 Å, b = 8.917 Å, c = 5.250 Å and β = 105.87° (Thompson and Downs, American Mineralogist, 2007; COD 1000007). The relaxed volume is 0.6% larger. In the measured cell, the relaxed fractional coordinates put every atom within 0.02 Å of its measured place."], "notes_on_the_results": {"notes": ["Relaxed CaMgSi₂O₆: space group C2/c, 20 atoms in the primitive cell, 11.03 Å³ per atom, 3.26 g/cm³", "Neighbours: Ca has 8 O at 2.34 to 2.72 Å. Mg has 6 O (4 at 2.06 and 2 at 2.12 Å) [MgO₆ octahedron, angles 82 to 94°]. Si has 4 O at 1.59 to 1.69 Å [SiO₄ tetrahedron, angles 103 to 119°]. O1 has 1 Si at 1.60 Å, 2 Mg at 2.06 and 2.12 Å and 1 Ca at 2.37 Å. O2 has 1 Si at 1.59 Å, 1 Mg at 2.06 Å and 1 Ca at 2.34 Å. O3 has 2 Si at 1.67 and 1.69 Å (136° apart) and 2 Ca at 2.57 and 2.72 Å. The shortest Mg–Mg distance is 3.10 Å, Ca–Si 3.10 Å, Si–Si 3.11 Å, Mg–Si 3.21 Å and Ca–Mg 3.23 Å.", "Formation energy: −3.192 eV per atom, from fcc Ca (space group Fm-3m), hcp Mg (space group P6_3/mmc), Si (space group Fd-3m) and O₂ molecules.", "Magnetism: no moments survive from a start with parallel spins.", "Band gap (LAK): 6.11 eV, direct, at Γ."]}, "run_times": {"this_calculation": ["VASP, LAK single point (20 atoms, 24 k-points, spin-polarised, light settings): 5.9 min on 4 vCPUs (Intel Xeon).", "VASP, LAK single point (20 atoms, 90 k-points): 2.8 min on 16 vCPUs (AMD EPYC).", "The learned potential PET-OMat, finite-difference Hessian to precondition DFT's relaxation (20 atoms): 13 s on 4 vCPUs (AMD EPYC).", "VASP, LAK relaxation (20 atoms, 24 k-points, 3 steps): 2.6 min on 16 vCPUs (AMD EPYC).", "VASP, LAK single point with band energies (20 atoms, 45 k-points, bands at 111 k-points): 6.5 min on 16 vCPUs (AMD EPYC).", "Together these used 3.6 vCPU-hours."]}}